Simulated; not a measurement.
{"formula": "Cd3BeS4", "space_group": "P-43m", "property": "point defect", "of": {"defect": "S vacancy"}, "method": {"name": "DD-RSH-CAM supercell at one k-point, with the atoms held where r²SCAN left them after a search in PBEsol, and corrected for its size", "program": "VASP 6.6.1, with our DFT code for the band gap and the permittivities, and pydefect 0.10.1 for the correction", "known_error": "Seven anion vacancies' levels were 0.2 eV from measured ones on average."}, "notes": ["The remaining notes are on the crystal's structure and ground state.", "The gap in r²SCAN is typically 20 to 30% too narrow, by our tests."], "values": {"host_band_gap_eV": 3.29, "stable_charges": [2, 0], "transition_levels": [{"charges": "+2/0", "above_valence_band_eV": 1.61, "below_conduction_band_eV": 1.68}]}, "structure": {"cell": {"a": 5.616}, "sites": [["Cd", "3c", 0, 0.5, 0.5], ["Be", "1a", 0, 0, 0], ["S", "4e", 0.2216, 0.2216, 0.2216]], "relaxed_in": "r²SCAN", "starting_structure": "a calculated one from the Alexandria database"}, "ground_state": {"method": "r²SCAN", "program": "our DFT code", "energy_above_hull_meV_per_atom": 51, "magnetic_order": "none"}, "notes_on_the_results": {"notes": ["Charges from +2 to −4 were calculated, in a supercell of 48 atoms whose images lie 9.7 Å apart. There, at one mean-value k-point, away from Γ, VASP relaxed 20 defect structures with PBEsol, and then, with r²SCAN, the best at each charge that the defect held. A relaxation stops, often at its first step in the second functional, once it is predicted to gain under 4 meV more in the first or 8 meV in the second, and that gain is counted. One that runs out of steps may have up to 50 meV left. The size correction (after Kumagai and Oba) uses a static permittivity of 9.0.", "VASP then ran DD-RSH-CAM on six of the defect's structures and on the perfect cell, with the atoms held. Those are the states that were stable in r²SCAN or might become so, and the hybrid hasn't tested any other charge. The valence-band top is the perfect cell's highest level, moved by r²SCAN's step from its k-point to the true top, and the gap of 3.3 eV is DD-RSH-CAM's by our DFT code. DD-RSH-CAM's share of exact exchange falls from 100% at short range to 18% at long range, which is the inverse of the crystal's electronic permittivity, and is half way between at 0.4 Å.", "As the Fermi level rises through the gap, the defect's charge goes from +2 to 0. (+2/0) lies 1.61 eV above the valence-band top and 1.68 eV below the conduction-band bottom. It takes more than one electron at once (negative U), and there the charge +1 lies 0.38 eV higher. No negative state was found to be stable in the gap.", "Counting from the valence-band top, the study from r²SCAN's energies, in HSE06's gap of 2.8 eV, has (+2/0) at 1.11 eV. That puts (+2/0) 1.64 eV below HSE06's conduction-band bottom.", "At a charge of +2, its nearest Be (at first 2.16 Å away) moves about 0.65 Å outwards, and its 3 nearest Cd (at first 2.54 Å away) move about 0.55 Å outwards. At a charge of 0, its nearest Be (at first 2.16 Å away) moves about 0.65 Å outwards, and its 3 nearest Cd (at first 2.54 Å away) move about 0.45 Å inwards."]}, "run_times": {"this_property": ["Our DFT code, r²SCAN DFPT permittivity and Born charges with their ground state (8 atoms, 5×5×5 k-mesh, further k-points of its own for the field's response): 25 s on 4 vCPUs (AMD EPYC).", "Our DFT code, RPA@r²SCAN dielectric matrix at one q-point with its ground state (8 atoms, 4 k-points, 739 empty bands, 150 eV screening cutoff): 8 s on 16 vCPUs (AMD EPYC).", "Our DFT code, DD-RSH-CAM single point (8 atoms, 54 k-points): 11 s on 16 vCPUs (AMD EPYC).", "Our DFT code, DD-RSH-CAM's screened stand-in single point with band energies (8 atoms, 54 k-points, bands at 2 k-points): 26 s on 16 vCPUs (Intel Xeon).", "Our DFT code, r²SCAN single point (8 atoms, 54 k-points): 6 s on 4 vCPUs (AMD EPYC).", "Our DFT code, HSE06 single point with band energies (8 atoms, 54 k-points, bands at 2 k-points): 23 s on 16 vCPUs (AMD EPYC).", "Our DFT code, r²SCAN single point with band energies (8 atoms, 5×5×5 k-mesh, bands at 4 k-points): 6 s on 4 vCPUs (AMD EPYC).", "Our DFT code, r²SCAN DFPT Γ-point phonons, permittivity and Born charges with their ground state (8 atoms, 5×5×5 k-mesh, further k-points of its own for the field's response): 24 s on 16 vCPUs (AMD EPYC).", "pydefect, finite-size charge corrections, 27 runs: 2 to 4 s each on 4 vCPUs (AMD EPYC), summing to 75 s.", "Its runs, timed or not, include those on the perfect crystal, and the semilocal search for the defect's structures."]}}